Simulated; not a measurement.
{"formula": "KRhUS3", "space_group": "Cmcm", "property": "band gap", "method": {"name": "HSE06, without phonons or spin–orbit coupling", "program": "dft", "known_error": "In our tests HSE06 left no gap in two magnets that are measured to have one of about 1 eV or more."}, "notes": ["The calculation keeps the crystal's symmetry, so it could miss a gap that needs orbitals or charges to order, or atoms to pair.", "Spin–orbit coupling, which is left out, can open a gap in a partly filled 4d or 5d shell.", "The remaining notes are on the crystal's structure and ground state.", "A partly filled 5f shell has several states in r²SCAN, and a calculation can end in one that is up to 0.1 eV per atom above the lowest, with another gap and another ranking of the magnetic orders.", "The ground state's moments on uranium are the spins alone, without the orbital moments that spin–orbit coupling brings. The real moments on uranium, and their order, may be quite different, or they may vanish.", "r²SCAN puts the filled 5f levels of uranium too high and the empty ones too low, which can close a gap, and then makes its magnetic order unreliable.", "r²SCAN can give a metal moments that are too large, or that the real one lacks, and can choose the wrong order."], "caution": "The crystal's structure or ground state is in some doubt; see the notes after the results.", "structure": {"cell": {"a": 3.73, "b": 14.517, "c": 10.159}, "sites": [["K", "4c", 0, 0.2558, 0.25], ["Rh", "4c", 0, 0.5312, 0.25], ["U", "4a", 0, 0, 0], ["S", "4c", 0, 0.9365, 0.25], ["S", "8f", 0, 0.3722, 0.5572]], "relaxed_in": "r²SCAN", "starting_structure": "a calculated one from the Alexandria database"}, "values": {"band_gap_eV": 0.0}, "ground_state": {"method": "r²SCAN", "program": "dft", "energy_above_hull_meV_per_atom": 47, "band_gap_eV": 0.0, "band_gap_with_spin_orbit_eV": 0.0, "magnetic_order": "ferromagnetic", "kind_of_order_is_decided_in_this_method": false}, "notes_on_the_results": {"notes": ["Neither spin has a gap at the Fermi level in HSE06.", "The remaining notes are on the crystal's structure and ground state.", "The magnetic order is undecided, since the lowest states are too close to rank with confidence."]}, "run_times": {"this_property": ["HSE06 single point with band energies (12 atoms, 81 k-points, bands at 10 k-points, spin-polarised): 11 min on 16 vCPUs (AMD EPYC).", "HSE06 single point with band energies (12 atoms, 81 k-points, bands at 10 k-points, spin-polarised): 7.0 min on 32 vCPUs (Intel Xeon).", "PBEsol+U single point, 3 runs (12 atoms, 10 k-points, spin-polarised): 27 to 30 s each on 4 vCPUs (Intel Xeon), summing to 84 s.", "PBEsol+U search for the lowest filling of the orbitals (12 atoms, 10 k-points, spin-polarised, light settings): 60 s on 4 vCPUs (Intel Xeon).", "Together these used 6.7 vCPU-hours."]}}